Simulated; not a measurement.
{"formula": "SrSnWO6", "space_group": "P-31c", "property": "band gap", "method": {"name": "HSE06, without phonons or spin–orbit coupling, but for the values that name the coupling", "program": "dft"}, "notes": ["HSE06's band edges were sought on its k-mesh, at points where the ground state's bands lie at or near their edges, and where its own levels pointed to a narrower gap. So a place that symmetry doesn't fix is usually taken from those bands, and is only rough.", "The change that spin–orbit coupling makes to the gap is from HSE06 made self-consistent with it.", "Coordinates of k are in the reciprocal axes of the conventional cell."], "values": {"band_gap_eV": 4.09, "gap_type": "indirect", "valence_top_at": "near k = (0.65, −0.31, 0.49)", "conduction_bottom_at": "Γ", "least_direct_gap_eV": 4.18, "least_direct_gap_at": "Γ", "band_gap_with_spin_orbit_eV": 4.07, "least_direct_gap_with_spin_orbit_eV": 4.15}, "structure": {"cell": {"a": 5.341, "c": 10.559}, "sites": [["Sr", "2b", 0, 0, 0], ["Sn", "2c", "1/3", "2/3", 0.25], ["W", "2d", "2/3", "1/3", 0.25], ["O", "12i", 0.0185, 0.3915, 0.6463]], "relaxed_in": "r²SCAN", "starting_structure": "a calculated one from the Alexandria database"}, "ground_state": {"method": "r²SCAN", "program": "dft", "energy_above_hull_meV_per_atom": 128, "band_gap_eV": 3.09, "band_gap_with_spin_orbit_eV": 3.06, "magnetic_order": "none"}, "notes_on_the_results": {"on_the_method": {"known_error": "In our tests on 35 oxides of early transition metals to which it gave over 4 eV, HSE06's gap was always wider than the measured one, mostly an edge of absorption, by 1.0 eV on average."}}, "run_times": {"this_property": ["HSE06 single point with band energies, 2 runs (18 atoms, bands at 1 k-point): 12 s (18 k-points) and 18 s (32 k-points) on 16 vCPUs (AMD EPYC).", "HSE06+SOC single point with band energies (18 atoms, 18 k-points, bands at 1 k-point): 89 s on 16 vCPUs (AMD EPYC).", "Together these used 32 vCPU-minutes."]}}